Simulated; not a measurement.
{"formula": "Na3YbTa4O12", "space_group": "Pm", "property": "orbital make-up of the electronic states", "method": {"name": "r²SCAN, with Löwdin's projections of the states", "program": "our DFT code", "known_error": "In our tests on 61 crystals, our DFT code and VASP agreed within 0.05 eV on a centre and 1 point on a share nine times in ten, but another choice of orbitals often changes a share by 10 to 60% of itself, and typically moves a centre by 0.1 eV, or by 0.3 for an early metal's d and 0.7 for a metal's p."}, "notes": ["Our DFT code projects the states on free atoms' orbitals, made orthogonal by Löwdin's method, and our own script averages over energy, so counts and shares are approximate.", "A shell's centre is the mean energy of the middle 80% of its filled states, over all its element's atoms, and its marks are the means around their 10% and 90% points. Its count includes its share of the bonds, so a formally empty shell has one too.", "What a shell has below the lowest energy that is counted, as in the 2s bands of N, O and F, is left out, so its count can be short.", "Energies are from the Fermi level, and states are counted down to −12 eV. A shell may have gaps between its marks, so its centre is a mean and needn't be a level. Weight in a distant band can pull a mark far out, and the centre too.", "Densities of states are of both spins, and are converged to about 5%, except beside narrow peaks and in dips. Those at the Fermi level are averaged over about 0.1 eV, so beside a steep edge they take in its tail.", "The rest of the states lies in shells that aren't named, such as most elements' outer s, or in no orbital, as between the atoms. Most metals' empty p shells aren't projected on, so their neighbours' counts and shares take in part of that weight.", "The d shell of Yb is wide enough to take in part of the neighbours' states, so its weight in the filled states and at the Fermi level can be too high.", "These states are calculated without spin–orbit coupling, which would split Ta 5d and Yb 4f.", "The remaining notes are on the crystal's structure and ground state.", "r²SCAN binds trivalent Yb too weakly, by about 0.6 eV for each Yb atom beyond its usual error, and divalent YbCl₂ by 0.4, in our tests against measurement. It also puts Yb's filled 4f levels too high, which narrows the gap of a compound of divalent Yb or closes it."], "structure": {"cell": {"a": 5.465, "b": 7.802, "c": 5.551, "beta": 90.29}, "sites": [["Na", "1a", 0, 0, 0], ["Na", "1a", 0.508, 0, 0.5051], ["Na", "1b", 0.4969, 0.5, 0.4442], ["Yb", "1b", 0.0124, 0.5, 0.9253], ["Ta", "2c", 0.5051, 0.2479, 0.977], ["Ta", "2c", 1.0014, 0.2479, 0.4728], ["O", "1a", 0.0751, 0, 0.4646], ["O", "1a", 0.4352, 0, 0.9551], ["O", "1b", 0.5827, 0.5, -0.0022], ["O", "1b", 0.9306, 0.5, 0.4898], ["O", "2c", 0.2072, 0.2904, 0.1825], ["O", "2c", 0.287, 0.2948, 0.694], ["O", "2c", 0.7103, 0.2118, 0.2671], ["O", "2c", 0.7974, 0.222, 0.7696]], "relaxed_in": "r²SCAN", "starting_structure": "a guess, made by putting other elements into another crystal's structure, and relaxing or resizing it with learned potentials"}, "values": {"filled_shells": {"Yb 5d": {"electrons_per_atom": 0.8, "centre_eV": -6.63, "lower_mark_eV": -8.5, "upper_mark_eV": -4.6}, "Yb 4f": {"electrons_per_atom": 13.7, "centre_eV": -0.4, "lower_mark_eV": -0.5, "upper_mark_eV": -0.3}, "Ta 5d": {"electrons_per_atom": 2.5, "centre_eV": -7.1, "lower_mark_eV": -8.8, "upper_mark_eV": -2.1}, "O 2p": {"electrons_per_atom": 5.0, "centre_eV": -6.13, "lower_mark_eV": -8.4, "upper_mark_eV": -4.5}}, "states_at_the_fermi_level_per_eV_per_atom": 0.2, "mean_states_per_eV_per_atom_in_ranges_from_the_fermi_level": {"−1.5 to 0 eV": 0.5, "−0.3 to 0 eV": 0.17, "0 to 0.3 eV": 0.21, "0 to 1.5 eV": 0.32}, "shares_at_the_fermi_level_percent": {"Ta 5d": 77, "Yb 4f": 15, "O 2p": 6, "Yb 5d": 1, "the rest": 1}, "states_at_the_fermi_level_per_eV_per_atom_of_its_element": {"Yb 5d": 0.024, "Yb 4f": 0.61, "Ta 5d": 0.79, "O 2p": 0.021}}, "ground_state": {"method": "r²SCAN", "program": "our DFT code", "energy_above_hull_meV_per_atom": 7, "magnetic_order": "none"}, "notes_on_the_results": {"notes": ["Within 1.5 eV of the Fermi level the density of states, per eV and atom and averaged over about 0.1 eV, is highest (3.23) at −0.40 eV. It stays above half of that from −0.47 to −0.28 eV. Unaveraged, it is under 0.002, as in a gap or a very light band, from about −4.09 to −0.69 eV.", "The remaining notes are on the crystal's structure and ground state.", "Spin–orbit coupling takes the ground state's density of states at the Fermi level from 0.20 to 0.31 per eV per atom."]}, "run_times": {"this_property": ["Our DFT code, r²SCAN single point with density of states (20 atoms, 245 k-points, 1,296-point k-mesh for the density of states): 4.3 min on 16 vCPUs (Intel Xeon)."]}}